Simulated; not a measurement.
{"formula": "Ca2AuZnSn2", "space_group": "P-6m2", "property": "Mössbauer parameters", "of": {"nucleus": "119Sn"}, "method": {"name": "r²SCAN", "program": "dft", "known_error": "In our tests its isomer shifts missed 27 measured ones by 0.12 mm/s on average, and its splittings were typically a quarter off, and too large for tin(II)."}, "notes": ["The parameters are for atoms at rest. Velocities are for the γ ray of 23.87 keV. The splitting has the sign of eQVzz, for the excited level's tabulated quadrupole moment Q of −132 mb (Stone, IAEA, INDC(NDS)-0833, 2021). A site's number counts its element's sites in the structure's order.", "The isomer shift is against CaSnO₃ or SnO₂, from the density at the nucleus by a straight line that is fitted to the measured shifts of 27 sites. How well it ranks similar crystals hasn't been tested.", "Spin–orbit coupling is left out, which can move the gradients at and beside Au and Sn. In our tests it moved some heavy elements' by next to nothing, and Bi's in Bi₂Se₃ by over half."], "structure": {"cell": {"a": 4.639, "c": 8.021}, "sites": [["Ca", "2g", 0, 0, 0.2426], ["Au", "1c", "1/3", "2/3", 0], ["Zn", "1f", "2/3", "1/3", 0.5], ["Sn", "1d", "1/3", "2/3", 0.5], ["Sn", "1e", "2/3", "1/3", 0]], "relaxed_in": "r²SCAN", "starting_structure": "a calculated one from the Open Quantum Materials Database"}, "values": {"sites": {"Sn1": {"isomer_shift_mm_per_s": 1.82, "quadrupole_splitting_mm_per_s": -0.26, "Vzz_1e21_V_per_m2": 3.15, "asymmetry": 0, "Vzz_axis": "along c"}, "Sn2": {"isomer_shift_mm_per_s": 1.81, "quadrupole_splitting_mm_per_s": -0.58, "Vzz_1e21_V_per_m2": 6.97, "asymmetry": 0, "Vzz_axis": "along c"}}, "mean_isomer_shift_mm_per_s": 1.81}, "ground_state": {"method": "r²SCAN", "program": "dft", "energy_above_hull_meV_per_atom": 60, "magnetic_order": "none"}, "notes_on_the_results": {"notes": ["At Sn1, a coarser mesh of k-points changes the quadrupole splitting by 0.02 mm/s.", "At Sn2, a coarser mesh of k-points changes the quadrupole splitting by 0.09 mm/s.", "By Löwdin's projections, Sn1's valence shell holds 1.54 s and 3.75 p electrons, of which the p orbital along the axis of Vzz holds 1.24 electrons, and the two across it 1.25 each on average; Sn2's valence shell holds 1.48 s and 3.41 p electrons, of which the p orbital along the axis of Vzz holds 1.16 electrons, and the two across it 1.13 each on average. These counts move charge from anions to cations, so they compare only between sites with like neighbours, and to about 0.03 electron. In our tests an imbalance of under 0.2 electron followed the gradient poorly. In a few test crystals an s electron was worth about +3.6 mm/s of shift, and a p electron −0.4."]}, "run_times": {"this_property": ["r²SCAN single point with electric field gradients, 2 runs (6 atoms): 26 s (1,568 k-points) and 46 s (3,000 k-points) on 4 vCPUs (AMD EPYC).", "r²SCAN single point (6 atoms, 847 k-points): 16 s on 4 vCPUs (AMD EPYC).", "Together these used 5.9 vCPU-minutes."]}}